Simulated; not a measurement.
{"case": "In in place of Si at the interface of C49-TiSi₂(131) on Si(111)", "method": "The results below are calculated by density functional theory, and not measured. Each follows the name of its functional. The learned potential PET-MAD relaxed 297 starting structures. From its lowest, undistorted sites, forms found in other regions and displacements of the best, r²SCAN in our DFT code (PAW, 500 eV, Gaussian smearing of 0.1 eV) relaxed 29 to 0.02 eV/Å on a shifted 3×2 k-mesh, and gave the listed sites' values on 6×4. The slab has a dipole correction. Its two ends are held, at the distance that PET-MAD's relaxation or else the clean cell gave, unless r²SCAN's stress across it was over 0.3 GPa and so reset that. HSE06, also in our DFT code, ran on the whole cell at r²SCAN's structures. Its value is its difference from r²SCAN on 3×2, added to r²SCAN's. Taking that on 2×2 instead moves the energies and shifts that are given by up to 0.02 eV. For 5 of HSE06's sites our DFT code warned that a state with a gap or unpaired electrons might lie lower, which wasn't pursued. Band edges are the bulk crystal's in the same functional, placed in the cell by the potential at its atoms. For the lower density, only each region's lowest site, and any undistorted rival of a distorted one, were relaxed again by r²SCAN in a wider cell, with spin where they had it and values on 3×3. The meshes leave a change of under about 0.03 eV between the densities unresolved. A site has spin only where a moment is given. Nothing has spin–orbit coupling.", "check_against_measurements": "This method failed its check against measurements: r²SCAN missed 14 segregation and partition energies at silicides and germanides by 0.46 eV (root mean square), against 0.28 eV for guessing zero, though nearly all of those rest on one study each and about half weren't at equilibrium. Its shifts at the lowest site missed 22 measured changes in the effective barrier, mostly at unknown densities of dopant, by 0.26 eV, against 0.29 eV for guessing no change, and had the right sign for only 11 of the 15 that were 0.1 eV or more. No measurement tested the segregation energy from the semiconductor's interior, which site is lowest, the barriers themselves, or any value in HSE06 or at the lower density.", "numerical_checks": "In 24 cases at contacts, r²SCAN single points in VASP came within 0.08 eV of our DFT code's for one segregation energy each and any shift, and a finer k-mesh moved those by up to 0.04 eV. A longer search found no lower site for that energy but for a form of Se in Si that only a dense sheet can take. A slab thinner by a fifth moved four dopants' energies at one contact by up to 0.07 eV from the semiconductor's interior and 0.13 eV from the metal's.", "limits": "This is one ordered interface at 0 K, with one dopant atom in each cell. It has no steps, dislocations, vacancies, clusters or second phases, which can dominate a real sample, and nothing tests whether so much of the dopant would dissolve.", "interface": "Calculated figures here are r²SCAN's, unless another method is named. C49-TiSi₂ (space group Cmcm, with a = 3.53, b = 13.52 and c = 3.57 Å before straining) is laid with its (131) face on Si(111), and its [1 −1 2] direction along the semiconductor's [1 0 −1]. The semiconductor has r²SCAN's own lattice, and the contact is strained to fit it, by −1.8% along that direction and +1.1% across it, with a shear strain of 1.5%. This orientation was picked because it fits a small cell, and needn't be the one in which a real film grows. The Si ends in a plane of 6 Si. The next plane has 8 Si and 4 Ti, and the one over it 8 Si and 4 Ti. The bonds from the semiconductor to the contact, up to 1.2 times the sum of the covalent radii, are 4 Si–Ti of 2.55 to 3.00 Å and 4 Si–Si of 2.40 to 2.53 Å. The slab has 29 Å of the semiconductor under 16 Å of the contact. The contact's far face is held on the strained crystal's sites, and is bare. Hydrogen closes every bond of the semiconductor's far face. The learned potential PET-MAD searched over where each crystal ends and how the two lie, with single atoms of Ti and Si added or removed, and r²SCAN relaxed 10 of its lowest structures. The lowest of those was taken. Short anneals with that potential then found no lower arrangement of the same atoms. The search may have missed a lower structure, and kept only abrupt ones, so any mixing or further reaction of the two crystals is left out. The structure wasn't compared with a measured one.", "definitions": "The segregation energy is that of the cell with In on the lowest site found at the interface, less that with it on the lowest found in one side's interior, both in place of Si. It is negative where the dopant prefers the interface, which reaches from about 4.7 Å under the boundary to 4.5 Å over it. The boundary is the height at which Si, below, meets C49-TiSi₂. The energies in sites count from that lowest site at the interface. Every cell is neutral and has one dopant, so in an interior too the dopants form a sheet. Its carriers can pass to the other side, 1 to 2 nm away, so that reference isn't a bulk crystal's at a set Fermi level. The shift is the doped cell's barrier for electrons less the clean cell's, from the electrostatic potential at the deep atoms of each side, so that it includes any band bending in the first 1 to 2 nm. The barrier for holes changes by as much the other way. A barrier lies between the Fermi level and a band edge of bulk Si, and is negative where the Fermi level is in that band. In was also tried in place of Ti or as an interstitial, with DFT only where the potential put that near the lowest. Sites that replace different atoms are compared at the chemical potentials that the crystals Si and TiSi₂ set.", "warnings": ["Some of these results are doubtful; see the notes after them."], "dopant_density_in_1e14_per_cm2": 1.3, "segregation_energy_eV": {"from the interior of Si": {"r2SCAN": -1.19, "HSE06": -1.43}, "from the interior of C49-TiSi₂": {"r2SCAN": -1.01, "HSE06": -1.15}}, "electron_barrier_shift_eV": {"r2SCAN": -0.25, "HSE06": -0.32}, "lowest_site_at_the_interface": {"relaxed_in": "r2SCAN", "place": "the second atomic layer of Si", "sort": "in place of Si", "height_over_the_boundary_A": -1.4, "neighbours": "5 Si at 2.71 to 2.78 Å and 2 Ti at 3.23 to 3.34 Å", "replaces_atom": 121, "moved_off_that_site_A": 0.6, "largest_move_of_another_atom_A": 0.6}, "partition_energy_eV": {"inside C49-TiSi₂ less inside Si": {"r2SCAN": -0.18, "HSE06": -0.28}}, "barriers_eV": {"r2SCAN": {"clean": {"for electrons": 0.68, "for holes": 0.1}, "doped": {"for electrons": 0.43, "for holes": 0.35}}, "HSE06": {"clean": {"for electrons": 0.89, "for holes": 0.26}, "doped": {"for electrons": 0.57, "for holes": 0.58}}}, "at_a_lower_density_in_r2SCAN": {"dopant_density_in_1e14_per_cm2": 0.65, "segregation_energy_eV": {"from the interior of Si": -1.31, "from the interior of C49-TiSi₂": -1.03}, "electron_barrier_shift_eV": -0.11, "neighbours_at_the_interface": "5 Si at 2.69 to 2.79 Å and 2 Ti at 3.29 to 3.36 Å"}, "sites": [{"relaxed_in": "r2SCAN", "place": "the interior of Si", "sort": "in place of Si", "height_over_the_boundary_A": -14.6, "neighbours": "4 Si at 2.52 to 2.57 Å", "replaces_atom": 52, "counts_as_the_interface": false, "energy_eV": {"r2SCAN": 1.19, "HSE06": 1.43}, "raises_the_upper_ends_levels_against_the_lowers_by_eV": {"r2SCAN": -0.12}}, {"relaxed_in": "r2SCAN", "place": "the sixth atomic layer of Si", "sort": "in place of Si", "height_over_the_boundary_A": -8.3, "neighbours": "4 Si at 2.52 to 2.57 Å", "replaces_atom": 83, "counts_as_the_interface": false, "energy_eV": {"r2SCAN": 1.13}}, {"relaxed_in": "r2SCAN", "place": "the third atomic layer of Si", "sort": "in place of Si", "height_over_the_boundary_A": -4.0, "neighbours": "4 Si at 2.56 to 2.86 Å", "replaces_atom": 124, "largest_move_of_another_atom_A": 0.8, "counts_as_the_interface": true, "energy_eV": {"r2SCAN": 0.44, "HSE06": 0.53}, "electron_barrier_shift_eV": {"r2SCAN": -0.03, "HSE06": 0.05}}, {"relaxed_in": "r2SCAN", "place": "the second atomic layer of Si", "sort": "in place of Si", "height_over_the_boundary_A": -1.6, "neighbours": "5 Si at 2.66 to 3.01 Å and 1 Ti at 3.17 Å", "replaces_atom": 125, "moved_off_that_site_A": 0.4, "largest_move_of_another_atom_A": 0.7, "counts_as_the_interface": true, "energy_eV": {"r2SCAN": 0.2}, "electron_barrier_shift_eV": {"r2SCAN": -0.11}}, {"relaxed_in": "r2SCAN", "place": "the second atomic layer of Si", "sort": "in place of Si", "height_over_the_boundary_A": -1.4, "neighbours": "5 Si at 2.71 to 2.78 Å and 2 Ti at 3.23 to 3.34 Å", "replaces_atom": 121, "moved_off_that_site_A": 0.6, "largest_move_of_another_atom_A": 0.6, "counts_as_the_interface": true, "energy_eV": {"r2SCAN": 0.0, "HSE06": 0.0}, "electron_barrier_shift_eV": {"r2SCAN": -0.25, "HSE06": -0.32}}, {"relaxed_in": "r2SCAN", "place": "the first atomic layer of Si", "sort": "in place of Si", "height_over_the_boundary_A": -1.0, "neighbours": "6 Si at 2.59 to 2.98 Å and 1 Ti at 3.38 Å", "replaces_atom": 118, "counts_as_the_interface": true, "energy_eV": {"r2SCAN": 0.36}, "electron_barrier_shift_eV": {"r2SCAN": -0.05}}, {"relaxed_in": "r2SCAN", "place": "the first atomic layer of C49-TiSi₂", "sort": "in place of Si", "height_over_the_boundary_A": 0.7, "neighbours": "4 Ti at 2.69 to 3.05 Å and 6 Si at 2.69 to 3.00 Å", "replaces_atom": 130, "counts_as_the_interface": true, "energy_eV": {"r2SCAN": 0.22}, "electron_barrier_shift_eV": {"r2SCAN": -0.04}}, {"relaxed_in": "r2SCAN", "place": "the first atomic layer of C49-TiSi₂", "sort": "in place of Si", "height_over_the_boundary_A": 0.8, "neighbours": "5 Si at 2.71 to 3.00 Å and 3 Ti at 2.80 to 3.02 Å", "replaces_atom": 132, "moved_off_that_site_A": 0.4, "counts_as_the_interface": true, "energy_eV": {"r2SCAN": 0.03, "HSE06": 0.11}, "electron_barrier_shift_eV": {"r2SCAN": -0.04, "HSE06": -0.08}}, {"relaxed_in": "r2SCAN", "place": "the interior of C49-TiSi₂", "sort": "in place of Si", "height_over_the_boundary_A": 7.8, "neighbours": "4 Si at 2.62 to 2.65 Å and 4 Ti at 2.72 to 2.79 Å", "replaces_atom": 198, "counts_as_the_interface": false, "energy_eV": {"r2SCAN": 1.01, "HSE06": 1.15}}], "change_in_an_electrons_potential_energy": {"about": "In r²SCAN, with the dopant on that lowest site: the median over the other atoms in slices of 4 Å, against the deep atoms of Si.", "height_over_the_boundary_A": [-30, -26, -21, -17, -14, -10, -6, -2, 2, 7, 10, 13, 17], "eV": [0.0, 0.0, 0.0, 0.0, 0.0, 0.0, 0.01, 0.15, 0.2, 0.24, 0.25, 0.25, 0.26]}, "structures": {"about": "Cartesian positions in Å, both relaxed in r²SCAN. The doped one has the lowest site at the interface, and began from PET-MAD's relaxed structure. Atoms count from 1.", "cell": [[-7.6993, 0.0, 0.0], [1.9248, -10.0016, 0.0], [0.0, 0.0, 61.5552]], "boundary_z": 38.29, "held_atoms": [1, 2, 8, 9, 15, 16, 22, 23, 29, 30, 36, 37, 43, 44, 45, 46, 47, 48, 187, 188, 189, 190, 191, 192, 217, 218, 219, 220, 221, 222], "clean": ["Si -0.001 -6.665 7.995", "Si -5.775 -5.553 8.755", "Si -5.774 -5.554 11.109", "Si -3.849 -4.443 11.895", "Si -3.848 -4.443 14.252", "Si -1.923 -3.332 15.037", "Si -1.922 -3.332 17.394", "Si -1.926 -3.331 7.995", "Si -0.001 -2.219 8.755", "Si 0.000 -2.220 11.109", "Si -5.774 -1.109 11.895", "Si -5.773 -1.109 14.251", "Si -1.923 -10.000 15.037", "Si -1.922 -10.000 17.394", "Si -3.851 -6.665 7.995", "Si -1.926 -5.553 8.755", "Si -1.924 -5.554 11.109", "Si 0.000 -4.443 11.895", "Si 0.002 -4.443 14.251", "Si -5.773 -3.332 15.037", "Si -5.772 -3.332 17.393", "Si -5.775 -3.331 7.995", "Si -3.851 -2.219 8.755", "Si -3.849 -2.220 11.109", "Si -1.924 -1.109 11.896", "Si -1.923 -1.109 14.252", "Si 1.927 -10.000 15.038", "Si 1.928 -10.000 17.395", "Si 1.924 -9.998 7.995", "Si -3.851 -8.887 8.755", "Si -3.849 -8.888 11.109", "Si -1.924 -7.777 11.895", "Si -1.923 -7.777 14.251", "Si 0.002 -6.666 15.036", "Si 0.003 -6.666 17.393", "Si -1.926 -9.999 7.995", "Si -0.001 -8.887 8.755", "Si 0.000 -8.888 11.109", "Si -5.774 -7.777 11.895", "Si -5.773 -7.777 14.251", "Si -3.848 -6.666 15.037", "Si -3.846 -6.667 17.394", "H -0.001 -6.665 6.500", "H -1.926 -3.330 6.500", "H -3.851 -6.664 6.500", "H -5.775 -3.331 6.500", "H 1.924 -9.999 6.500", "H -1.926 -9.999 6.500", "Si 0.003 -2.222 18.180", "Si 0.004 -2.222 20.537", "Si -5.770 -1.111 21.324", "Si -5.769 -1.111 23.682", "Si -1.919 -10.001 24.466", "Si -1.918 -10.001 26.824", "Si 0.006 -8.893 27.618", "Si 0.006 -8.895 29.979", "Si -5.766 -7.783 30.764", "Si 0.003 -8.889 18.179", "Si 0.004 -8.889 20.536", "Si -5.770 -7.778 21.322", "Si -5.769 -7.778 23.679", "Si -3.845 -6.667 24.466", "Si -3.845 -6.666 26.824", "Si -1.918 -5.554 27.604", "Si -1.917 -5.554 29.959", "Si 0.003 -4.439 30.752", "Si -3.847 -2.221 18.179", "Si -3.846 -2.222 20.535", "Si -1.921 -1.110 21.320", "Si -1.921 -1.111 23.676", "Si 1.928 -10.001 24.462", "Si 0.002 0.000 26.818", "Si -3.848 -8.892 27.601", "Si -3.850 -8.894 29.955", "Si -1.931 -7.778 30.735", "Si -3.846 -8.889 18.181", "Si -3.845 -8.889 20.538", "Si -1.920 -7.778 21.325", "Si -1.919 -7.777 23.683", "Si 0.008 -6.668 24.471", "Si 0.010 -6.669 26.831", "Si -5.766 -5.555 27.622", "Si -5.763 -5.555 29.986", "Si -3.830 -4.438 30.761", "Si -5.772 -5.556 18.177", "Si -5.770 -5.556 20.534", "Si -3.846 -4.445 21.318", "Si -3.845 -4.446 23.674", "Si -1.920 -3.335 24.456", "Si -1.918 -3.336 26.809", "Si 0.006 -2.226 27.592", "Si 0.007 -2.228 29.944", "Si -5.767 -1.122 30.720", "Si -1.921 -5.556 18.179", "Si -1.920 -5.556 20.536", "Si 0.005 -4.446 21.322", "Si 0.007 -4.447 23.679", "Si -5.767 -3.336 24.465", "Si -5.764 -3.336 26.822", "Si -3.837 -2.224 27.603", "Si -3.831 -2.224 29.959", "Si -1.905 -1.123 30.758", "Si -5.770 -7.788 33.127", "Si -3.854 -6.652 33.906", "Si -3.903 -6.689 36.279", "Si -1.950 -5.575 37.093", "Si 0.007 -4.444 33.115", "Si -5.755 -3.335 33.877", "Si -5.786 -3.346 36.238", "Si -3.890 -2.171 37.053", "Si -1.944 -7.780 33.085", "Si -0.020 -6.675 33.853", "Si -0.060 -6.722 36.193", "Si -5.875 -5.585 37.029", "Si -3.820 -4.435 33.125", "Si -1.897 -3.330 33.957", "Si -1.914 -3.309 36.369", "Si 0.056 -2.227 37.164", "Si -5.761 -1.123 33.068", "Si -3.840 -0.012 33.831", "Si -1.936 -9.962 36.165", "Si 0.005 -8.922 37.032", "Si -1.889 -1.117 33.121", "Si -7.656 -0.017 33.910", "Si -5.737 -10.000 36.276", "Si -3.818 -8.893 37.139", "Ti -4.142 -3.458 39.735", "Ti -1.058 -4.261 39.444", "Si -1.122 -6.907 39.541", "Si -4.159 -0.917 39.177", "Si -7.187 -0.156 39.555", "Si -5.681 -7.701 39.475", "Ti -3.443 -0.877 41.830", "Ti -0.305 -1.618 41.628", "Si -0.267 -4.184 41.858", "Si -1.468 -8.237 41.564", "Si -4.550 -7.464 41.687", "Si -5.000 -4.961 41.648", "Ti -0.816 -8.171 44.042", "Ti -5.354 -8.921 43.821", "Si -7.282 -1.511 44.077", "Si -0.793 -5.581 43.731", "Si -3.837 -4.792 43.884", "Si -4.284 -2.286 43.886", "Ti -3.200 -8.528 39.697", "Ti -0.054 -9.269 39.560", "Si -1.963 -1.842 39.566", "Si -3.261 -5.883 39.238", "Si -6.224 -5.092 39.356", "Si -6.692 -2.617 39.425", "Ti -2.472 -5.838 41.818", "Ti 0.650 -6.588 41.524", "Si 0.732 -9.174 41.886", "Si -2.423 -3.238 41.534", "Si -5.503 -2.484 41.699", "Si -4.032 -9.973 41.696", "Ti -1.771 -3.172 44.031", "Ti -6.324 -3.931 43.807", "Si -6.328 -6.514 44.047", "Si -1.753 -0.569 43.748", "Si -2.860 -9.793 43.906", "Si -3.324 -7.278 43.886", "Ti -0.106 -5.492 46.222", "Ti -4.654 -6.237 45.981", "Si -4.651 -8.826 46.272", "Si -0.095 -2.902 45.944", "Si -3.111 -2.116 46.107", "Si -1.643 -9.608 46.103", "Ti -7.094 -2.808 48.412", "Ti -3.942 -3.558 48.177", "Si -3.953 -6.146 48.459", "Si -7.087 -0.218 48.140", "Si -0.476 -9.437 48.313", "Si -0.933 -6.926 48.299", "Ti -6.388 -0.124 50.606", "Ti -3.233 -0.875 50.372", "Si -3.256 -3.481 50.661", "Si -4.458 -7.541 50.327", "Si 0.238 -6.755 50.512", "Si -0.220 -4.249 50.505", "Ti -3.743 -7.435 52.744", "Ti -0.620 -8.188 52.558", "Si -2.566 -0.768 52.875", "Si -3.807 -4.862 52.582", "Si -6.751 -4.078 52.733", "Si -7.208 -1.564 52.727", "Ti -3.010 -4.772 55.021", "Ti 0.145 -5.531 54.774", "Si 0.137 -8.117 55.055", "Si -3.002 -2.185 54.740", "Si -6.012 -1.404 54.901", "Si -4.552 -8.899 54.894", "Ti -1.063 -0.485 46.234", "Ti -5.611 -1.239 45.992", "Si -5.621 -3.829 46.265", "Si 0.877 -7.897 45.940", "Si -2.152 -7.116 46.106", "Si -2.609 -4.609 46.092", "Ti -6.131 -7.806 48.413", "Ti -2.978 -8.558 48.180", "Si -4.915 -1.146 48.461", "Si -6.128 -5.220 48.137", "Si -1.442 -4.439 48.309", "Si -1.895 -1.930 48.301", "Ti -5.425 -5.124 50.606", "Ti -2.271 -5.876 50.370", "Si -2.294 -8.483 50.660", "Si -5.421 -2.540 50.328", "Si -0.726 -1.754 50.511", "Si 0.745 -9.249 50.508", "Ti -4.705 -2.434 52.746", "Ti -1.583 -3.188 52.560", "Si -1.603 -5.770 52.873", "Si -2.844 -9.862 52.582", "Si -5.788 -9.079 52.732", "Si -6.245 -6.565 52.726", "Ti -2.047 -9.773 55.021", "Ti -0.817 -0.530 54.774", "Si -0.825 -3.116 55.055", "Si -2.040 -7.186 54.740", "Si -5.050 -6.405 54.901", "Si -5.515 -3.898 54.894"], "doped": ["Si -0.001 -6.665 8.024", "Si -5.775 -5.553 8.783", "Si -5.773 -5.528 11.138", "Si -3.848 -4.414 11.926", "Si -3.847 -4.393 14.283", "Si -1.922 -3.279 15.069", "Si -1.920 -3.259 17.427", "Si -1.926 -3.331 8.024", "Si -0.001 -2.219 8.783", "Si 0.001 -2.194 11.138", "Si -5.773 -1.080 11.926", "Si -5.772 -1.059 14.283", "Si -1.922 -9.947 15.070", "Si -1.920 -9.926 17.428", "Si -3.851 -6.665 8.023", "Si -1.926 -5.553 8.783", "Si -1.924 -5.527 11.138", "Si 0.001 -4.414 11.925", "Si 0.003 -4.393 14.283", "Si -5.772 -3.280 15.069", "Si -5.770 -3.259 17.427", "Si -5.775 -3.331 8.024", "Si -3.851 -2.219 8.784", "Si -3.849 -2.193 11.139", "Si -1.923 -1.080 11.926", "Si -1.922 -1.059 14.283", "Si 1.928 -9.947 15.070", "Si 1.930 -9.926 17.428", "Si 1.924 -9.998 8.023", "Si -3.851 -8.887 8.783", "Si -3.849 -8.861 11.138", "Si -1.924 -7.747 11.926", "Si -1.922 -7.727 14.283", "Si 0.003 -6.613 15.070", "Si 0.005 -6.592 17.429", "Si -1.926 -9.999 8.024", "Si -0.001 -8.887 8.783", "Si 0.001 -8.861 11.138", "Si -5.773 -7.747 11.926", "Si -5.772 -7.727 14.284", "Si -3.847 -6.613 15.070", "Si -3.845 -6.592 17.428", "H -0.001 -6.665 6.529", "H -1.926 -3.330 6.529", "H -3.851 -6.664 6.528", "H -5.775 -3.331 6.529", "H 1.924 -9.999 6.528", "H -1.926 -9.999 6.529", "Si 0.005 -2.145 18.213", "Si 0.007 -2.125 20.571", "Si -5.769 -1.011 21.358", "Si -5.768 -0.990 23.715", "Si -1.916 -9.878 24.496", "Si -1.915 -9.859 26.850", "Si 0.005 -8.749 27.650", "Si 0.002 -8.733 30.011", "Si -5.763 -7.615 30.761", "Si 0.005 -8.813 18.214", "Si 0.006 -8.792 20.572", "Si -5.769 -7.678 21.359", "Si -5.768 -7.658 23.717", "Si -3.843 -6.543 24.501", "Si -3.843 -6.522 26.857", "Si -1.917 -5.416 27.650", "Si -1.919 -5.400 30.009", "Si 0.001 -4.275 30.785", "Si -3.845 -2.145 18.213", "Si -3.844 -2.124 20.571", "Si -1.918 -1.012 21.356", "Si -1.917 -0.993 23.713", "Si 1.930 -9.879 24.500", "Si 0.004 0.142 26.858", "Si -3.842 -8.747 27.629", "Si -3.842 -8.731 29.979", "Si -1.931 -7.629 30.791", "Si -3.845 -8.812 18.215", "Si -3.843 -8.792 20.573", "Si -1.918 -7.677 21.358", "Si -1.917 -7.656 23.716", "Si 0.008 -6.545 24.507", "Si 0.010 -6.526 26.867", "Si -5.765 -5.406 27.650", "Si -5.763 -5.383 30.008", "Si -3.832 -4.266 30.787", "Si -5.769 -5.478 18.215", "Si -5.767 -5.458 20.574", "Si -3.843 -4.342 21.362", "Si -3.841 -4.321 23.721", "Si -1.913 -3.211 24.509", "Si -1.909 -3.191 26.869", "Si 0.010 -2.069 27.667", "Si 0.014 -2.044 30.034", "Si -5.737 -0.934 30.795", "Si -1.920 -5.478 18.215", "Si -1.919 -5.457 20.574", "Si 0.007 -4.344 21.361", "Si 0.010 -4.325 23.720", "Si -5.768 -3.207 24.509", "Si -5.766 -3.184 26.870", "Si -3.833 -2.073 27.643", "Si -3.825 -2.051 29.999", "Si -1.920 -0.940 30.835", "Si -5.764 -7.596 33.108", "Si -3.859 -6.459 33.888", "Si -3.946 -6.334 36.228", "Si -1.917 -5.426 37.083", "Si -0.002 -4.257 33.136", "Si -5.771 -3.136 33.891", "Si -5.858 -3.088 36.225", "Si -3.913 -2.476 37.346", "Si -1.943 -7.624 33.154", "Si -0.007 -6.503 33.844", "Si -0.023 -6.501 36.166", "Si -5.918 -5.279 36.979", "Si -3.826 -4.235 33.144", "Si -1.903 -3.149 33.998", "Si -1.863 -3.154 36.389", "Si 0.036 -1.998 37.253", "Si -5.712 -0.908 33.157", "Si -3.827 0.203 34.083", "In -1.844 -9.751 36.833", "Si 0.502 -8.470 37.277", "Si -1.920 -0.919 33.218", "Si -7.651 0.189 33.894", "Si -5.649 -9.854 36.228", "Si -4.176 -8.386 37.300", "Ti -4.120 -3.548 39.755", "Ti -1.025 -4.341 39.475", "Si -1.088 -6.990 39.559", "Si -4.244 -1.016 39.257", "Si -7.215 -0.277 39.537", "Si -5.724 -7.822 39.332", "Ti -3.439 -0.940 41.834", "Ti -0.289 -1.677 41.621", "Si -0.253 -4.256 41.870", "Si -1.476 -8.312 41.548", "Si -4.538 -7.524 41.647", "Si -4.988 -5.040 41.661", "Ti -0.815 -8.227 44.029", "Ti -5.352 -8.978 43.796", "Si -7.282 -1.567 44.078", "Si -0.796 -5.641 43.735", "Si -3.821 -4.851 43.891", "Si -4.278 -2.343 43.891", "Ti -3.202 -8.595 39.661", "Ti -0.108 -9.371 39.532", "Si -1.953 -1.935 39.589", "Si -3.194 -5.950 39.214", "Si -6.177 -5.180 39.352", "Si -6.676 -2.718 39.454", "Ti -2.463 -5.904 41.820", "Ti 0.662 -6.672 41.514", "Si 0.706 -9.251 41.882", "Si -2.412 -3.304 41.555", "Si -5.489 -2.553 41.714", "Si -4.032 -10.032 41.691", "Ti -1.765 -3.229 44.038", "Ti -6.316 -3.990 43.811", "Si -6.319 -6.572 44.036", "Si -1.754 -0.633 43.750", "Si -2.860 -9.850 43.896", "Si -3.322 -7.339 43.871", "Ti -0.100 -5.539 46.219", "Ti -4.651 -6.288 45.977", "Si -4.648 -8.876 46.260", "Si -0.093 -2.950 45.948", "Si -3.106 -2.164 46.110", "Si -1.644 -9.655 46.097", "Ti -7.090 -2.843 48.410", "Ti -3.939 -3.595 48.177", "Si -3.949 -6.183 48.454", "Si -7.084 -0.254 48.138", "Si -0.471 -9.475 48.309", "Si -0.930 -6.966 48.296", "Ti -6.385 -0.149 50.604", "Ti -3.231 -0.903 50.369", "Si -3.254 -3.508 50.659", "Si -4.459 -7.567 50.325", "Si 0.241 -6.781 50.508", "Si -0.217 -4.275 50.506", "Ti -3.740 -7.448 52.741", "Ti -0.619 -8.203 52.557", "Si -2.562 -0.781 52.871", "Si -3.809 -4.877 52.584", "Si -6.747 -4.092 52.732", "Si -7.208 -1.579 52.726", "Ti -3.010 -4.772 55.021", "Ti 0.145 -5.531 54.774", "Si 0.137 -8.117 55.055", "Si -3.002 -2.185 54.740", "Si -6.012 -1.404 54.901", "Si -4.552 -8.899 54.894", "Ti -1.061 -0.533 46.226", "Ti -5.609 -1.289 45.987", "Si -5.614 -3.876 46.265", "Si 0.880 -7.947 45.931", "Si -2.149 -7.164 46.099", "Si -2.606 -4.659 46.095", "Ti -6.127 -7.843 48.404", "Ti -2.976 -8.596 48.176", "Si -4.912 -1.182 48.459", "Si -6.124 -5.258 48.136", "Si -1.435 -4.477 48.308", "Si -1.892 -1.965 48.304", "Ti -5.422 -5.150 50.603", "Ti -2.269 -5.904 50.368", "Si -2.293 -8.508 50.658", "Si -5.420 -2.566 50.329", "Si -0.720 -1.780 50.509", "Si 0.747 -9.274 50.506", "Ti -4.702 -2.448 52.743", "Ti -1.582 -3.203 52.559", "Si -1.601 -5.782 52.871", "Si -2.845 -9.878 52.583", "Si -5.784 -9.093 52.730", "Si -6.245 -6.580 52.726", "Ti -2.047 -9.773 55.021", "Ti -0.817 -0.530 54.774", "Si -0.825 -3.116 55.055", "Si -2.040 -7.186 54.740", "Si -5.050 -6.405 54.901", "Si -5.515 -3.898 54.894"]}, "notes_on_the_results": {"warnings": ["In r²SCAN a site in the first atomic layer of C49-TiSi₂ is only 0.03 eV over the interface's lowest and gives a shift of −0.04 eV, so the shift hangs on which is taken."]}, "run_times": ["r²SCAN relaxation in our DFT code, 34 runs (222 to 223 atoms): 251 to 655 s each on 16 vCPUs (AMD EPYC, Intel Xeon).", "search of the dopant's sites with the learned potential PET-MAD (222 atoms): 886 s on 16 vCPUs (Intel Xeon).", "r²SCAN single point in our DFT code, 27 runs (2 to 222 atoms): 3 to 855 s each on 16 vCPUs (AMD EPYC, Intel Xeon).", "HSE06 single point in our DFT code, 12 runs (222 atoms): 238 to 394 s each on 32 vCPUs (AMD EPYC).", "r²SCAN relaxation in our DFT code, 5 runs (444 atoms): 441 to 868 s each on 32 vCPUs (AMD EPYC).", "r²SCAN single point in our DFT code, 5 runs (444 atoms): 325 to 808 s each on 32 vCPUs (AMD EPYC).", "r²SCAN band edges of a bulk crystal in our DFT code, 2 runs (2 atoms): 5 s each on 16 vCPUs (AMD EPYC).", "HSE06 single point in our DFT code (222 atoms): 676 s on 60 vCPUs (Intel Xeon).", "HSE06 band edges of a bulk crystal in our DFT code (2 atoms): 7 s on 16 vCPUs (AMD EPYC)."]}